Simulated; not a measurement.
{"formula": "Na2LiVCl6", "space_group": "R3", "property": "magnetic ground state among collinear orders", "method": {"name": "r²SCAN+U (U = 1 eV on V)", "program": "dft", "known_error": "On oxides and halides with a U in our tests, it told rightly whether a magnet has a net moment or is an antiferromagnet in 158 of 184, missed measured ordered moments by 0.3 μB on average, and gave an order to 10 of 11 that really have none. Its competing phases and elements may have used any of our builds. Put on one zero, their energies agreed within 0.13 meV per atom in nine of ten, but about one magnetic run in fifty ended in another state."}, "notes": ["The moments are spins alone, and a site's is that within a sphere whose radius is about 0.4 of its atom's shortest bond.", "In our tests on five chlorides and bromides, the gap in r²SCAN with a U was up to 1.5 eV too narrow."], "caution": "Some of these results are doubtful; see the notes after them.", "structure": {"cell": {"a": 6.664, "c": 17.198}, "sites": [["Na", "3a", 0, 0, 0], ["Na", "3a", 0, 0, 0.4911], ["Li", "3a", 0, 0, 0.2124], ["V", "3a", 0, 0, 0.6993], ["Cl", "9b", 0.0122, 0.398, 0.4428], ["Cl", "9b", 0.0657, 0.7103, 0.2817]], "relaxed_in": "r²SCAN+U (U = 1 eV on V)", "starting_structure": "a calculated one from the Alexandria database"}, "values": {"magnetic_order": "ferromagnetic", "kind_of_order_is_decided_in_this_method": false, "net_moment_μB_per_formula_unit": 2.0, "magnetisation_T": 0.11, "site_moments_μB": {"V": 1.76}, "list_of_orders": [{"order": "parallel spins", "energy_meV_per_magnetic_atom": 0}, {"order": "spins opposed in 2/3 of the V–V pairs at 6.66 Å and 1/3 at 6.90 Å", "energy_meV_per_magnetic_atom": 0.4}, {"order": "spins opposed in 2/3 of the V–V pairs at 6.66 Å and 2/3 at 6.90 Å", "energy_meV_per_magnetic_atom": 0.6}, {"order": "spins opposed in none of the V–V pairs at 6.66 Å and all at 6.90 Å", "energy_meV_per_magnetic_atom": 0.7}]}, "ground_state": {"method": "r²SCAN+U", "program": "dft", "energy_above_hull_meV_per_atom": 21}, "notes_on_the_results": {"notes": ["By their coarse meshes of k-points, the list's energies can be several meV off.", "The lowest orders that were compared lie within 1 meV per magnetic atom of each other, so in this method the crystal would order only below about 10 K, if at all, unless other pairs of spins couple more strongly.", "The magnetic order is undecided, since the lowest states are too close to rank with confidence. One of them has opposed spins and no net moment, and the values are for another.", "This is the lowest state found from five collinear starts. The list's distances and energies, per V, are from rougher runs with fewer k-points, on the structure relaxed from parallel spins. With the full k-points, and relaxed only where that promised a gain, the best other state lies 0.4 meV per V higher. The gap depends on the order: in r²SCAN+U and on the same k-points, another state, with opposed spins and no net moment, has a gap that is 0.11 eV wider. The list leaves out the state without moments, which lies at +2067.", "The electrons with a U may settle in several states, and this is the lowest that a search found in this cell."]}}